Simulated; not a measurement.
{"formula": "Sr2Ir2O7", "space_group": "Fd-3m", "property": "surface energy and work function", "of": {"face": "(1 1 0)", "terminations": ["SrIrO3, with 2 O at 1.42 Å beneath it as cut", "2 O, with SrIr at 0.43 Å beneath it as cut"]}, "method": {"name": "r²SCAN on a slab", "program": "dft"}, "notes": ["The cut breaks 10.4 Sr–O (2.26 to 2.65 Å) and 7.8 Ir–O (1.97 Å) bonds per nm², for the two new faces together.", "The slab's two sides differ, so its energy and stress are their means, and any pair of numbers is in the order of the terminations.", "The slab is bare and stoichiometric. A learned potential (PET-OMat) chose its cut and starting positions, from which r²SCAN relaxed it, with its middle held.", "The values leave out spin–orbit coupling.", "The remaining notes are on the crystal's structure and ground state.", "Without a U, r²SCAN can turn an insulating oxide or halide with moments into a metal.", "r²SCAN can give a metal moments that are too large, or that the real one lacks, and can choose the wrong order."], "caution": "Some of these results are doubtful; see the notes after them.", "values": {"mean_surface_energy_J_per_m2": null, "work_function_eV": null}, "structure": {"origin_choice": 2, "cell": {"a": 10.43}, "sites": [["Sr", "16c", 0, 0, 0], ["Ir", "16d", 0.5, 0.5, 0.5], ["O", "8a", 0.125, 0.125, 0.125], ["O", "48f", 0.433, 0.125, 0.125]], "relaxed_in": "r²SCAN", "starting_structure": "a calculated one from the Alexandria database", "slab": {"atoms": 66, "thickness_A": 11.1, "surface_cell": {"a": 7.37, "b": 10.43, "gamma": 90.0}}}, "ground_state": {"method": "r²SCAN", "program": "dft", "energy_above_hull_meV_per_atom": 70, "magnetic_order": "ferromagnetic"}, "notes_on_the_results": {"notes": ["The slab, or the cell that it's set against, may not have kept the crystal's state of spins and orbitals. So its figures are unreliable, and none is given as a value.", "The remaining notes are on the crystal's structure and ground state.", "The crystal lies 70 meV per atom above another structure of this formula, one built by analogy with a form of Sr₂Sb₂O₇, in space group Imma.", "Spin–orbit coupling takes the ground state's density of states at the Fermi level from 0.55 to 0.39 per eV per atom. So large a change may come from a sharp peak, and is then unreliable."], "on_the_method": {"known_error": "None applies, since it gives no value."}}, "run_times": {"this_property": ["The learned potential PET-OMat, first guess at the structure, which DFT may not use (22 atoms): 8 s on 4 vCPUs (Intel Xeon).", "The learned potential PET-OMat, screening and relaxations of candidate slabs, 4 runs: from 68 s to 4.2 min (both of those: at most 96 atoms, 1 face) on 16 vCPUs, summing to 11 min.", "r²SCAN relaxation in a fixed cell, 4 runs (spin-polarised, cell with vacuum): from 71 s (44 atoms, 25 k-points, 5 steps) to 5.2 min (44 atoms, 25 k-points, 21 steps) on 16 vCPUs (AMD EPYC), summing to 13 min.", "r²SCAN single point, 5 runs (spin-polarised): from 86 s (22 atoms, 832 k-points) to 4.6 min (66 atoms, 48 k-points, cell with vacuum) on 16 vCPUs (AMD EPYC), summing to 14 min.", "r²SCAN single point, 2 runs (22 atoms, spin-polarised): 72 s (704 k-points) and 80 s (864 k-points) on 16 vCPUs (AMD EPYC).", "Together these used 11 vCPU-hours.", "These runs were for 4 cuts of its faces together."]}}